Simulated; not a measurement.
{"step": "SiCl3CH3* → CH3* + SiCl3*", "face": "Mo(110)", "about": "Part of a network of reactions for the thermal atomic layer deposition of Mo on itself. The slab was cut from the crystal at rev-vdW-DF2's lattice (a = 3.149 Å), and is 6.7 Å thick, with its lowest 50% of atoms held. In rev-vdW-DF2's tests of this slab with Cl, CO and an adatom, a finer k-mesh than the energies' moved an energy of adsorption by up to 0.03 eV (1.5%), a wider cell (where the site was the same) by 0.02 eV (0.8%), and more held layers by 0.02 eV (0.9%), where the percentages are of those energies' mean size. ", "method": "Plane-wave PAW DFT in our DFT code. rev-vdW-DF2 made the structures and vibrations, from starts that learned potentials proposed, and r²SCAN+rVV10, optB88-vdW and RPBE are single points on those structures. optB88-vdW is close kin to rev-vdW-DF2, so their agreement shows little, and RPBE has no dispersion, so it binds large fragments too weakly. A star marks what is adsorbed. Each fragment is alone in its cell on a clean face, where a film that grows is crowded and rough. Energies are electronic, with no zero-point energy unless they say so. The slab is Mo64, with its lowest 32 atoms held, in a cell of 1.12 nm² by 25 Å, with a dipole correction. Its k-mesh is 2×2 shifted for structures and 3×3 for energies, which are extrapolated from a Gaussian smearing of 0.2 eV. Each energy had a search for lower electronic states. rev-vdW-DF2's also tested for a magnet, and the other methods have spin only where it found one. Wavenumbers are with the slab held still, so by the reduced mass the stretch of a bond to one of its atoms is too low, by up to about half where that atom is much the lighter. Reactants and products are each at their lowest found, and apart, from runs that aren't among those timed here. For a metal complex that any cycle doses, a whole silane, H2, O2, O3 and N2O, that is only among the forms in which it lands from the gas. Free molecules and solids were relaxed in rev-vdW-DF2 too, in cells and meshes of their own, and each method has one cutoff for them and the slab. Atoms count as bonded within 1.22 times the sum of their covalent radii plus 0.1 Å, and hollows of different stacking aren't told apart.", "search": "The learned potential PET-MAD began 36 scans and 80 guesses with the bonds half made, and refined the lowest. Another learned potential climbed from 32 copies of the lowest tops. DFT tried 2 of the lowest paths, and a lower one may exist. Moves between sites and conformers are taken to be faster than the step. One calculator jumped between all these structures, which is the likely cause of any warning on its trajectory's energy.", "known_errors": ["Against 15 barriers of small molecules on Ru, Rh, Ir and NiAl, derived from measurements (three are those of functionals that match molecular beams, one of them RPBE), the mean absolute error was 0.41 eV (46% of the mean size) in rev-vdW-DF2, 0.50 (55%) in r²SCAN+rVV10, 0.35 (39%) in optB88-vdW and 0.16 (18%) in RPBE. On average rev-vdW-DF2 put the 7 from the gas 0.56 eV (77%) too low, the 5 splittings on the surface 0.29 eV (31%) too low and the 3 recombinations 0.28 eV (22%) too high. In rev-vdW-DF2, 29 differences between them of over 0.2 eV (0.87 on average) were 58% off, and 86% had the right sign. So rev-vdW-DF2 missed our pass mark (0.2 eV and 25%, with differences under 50% off and 85% right in sign). RPBE met it. Trends between faces are barely tested. No measured case had a halogen, a precursor or a large ligand, or was on Mo or a silicide.", "A random 162 steps were searched again on PET-MAD alone, about three times as hard and from another seed. In rev-vdW-DF2 its top was over 0.1 eV lower (about 14% of a typical barrier) in 24, and that much higher in 11. Only 10 of the lower ones were converged saddles that lead to the products, and those were at most 0.5 eV lower.", "As a test of the program alone, VASP made r²SCAN+rVV10 single points on the same structures for 1099 steps of smaller fragments without spin. Its barriers differed from our DFT code's by a mean 0.004 eV (0.6% of their mean size), and by at most 0.03."], "outcome": "On the lowest proposed path DFT couldn't converge this step's saddle, so the barrier is only an estimate, which may be too high or too low. The top is no stationary point: DFT relaxed it with its reacting coordinates held where PET-MAD's path was highest, and with springs on any other bond within the adsorbate that was about to part. ", "reaction_energy_eV": {"rev-vdW-DF2": -1.62, "r²SCAN+rVV10": -1.71, "optB88-vdW": -1.47, "RPBE": -1.24, "range": "0.47 eV, 31% of their mean size (0.24 eV without RPBE)", "signs": "agree"}, "in_rev-vdW-DF2": {"apart": {"SiCl3CH3*": "Cl to 1 Mo (×2)", "CH3*": "C to 3 Mo", "SiCl3*": "Cl to 1 Mo (×2); Si to 3 Mo"}, "at_the_top": {"bonds_to_the_slab_Å": {"Cl6–Mo(s)": [2.67], "Cl8–Mo(s)": [2.69]}, "own_bonds_Å": {"C1–H2": 1.11, "C1–H3": 1.1, "C1–H4": 1.1, "C1–Si5": 1.92, "Si5–Cl6": 2.09, "Si5–Cl7": 2.05, "Si5–Cl8": 2.09}, "bader_charge_e": -0.15, "bader_charges_e": {"C1": -0.74, "H2": 0.02, "H3": 0.05, "H4": 0.05, "Si5": 2.71, "Cl6": -0.76, "Cl7": -0.73, "Cl8": -0.76}, "work_function_eV": {"clean": 4.84, "with_it": 4.13}, "d_band_centre_of_the_bonded_atoms_when_clean_eV": -0.21, "largest_move_of_a_slab_atom_Å": 0.07, "wavenumbers_cm-1": "32 39 57 63 82 84 136 164 172 198 207 229 379 485 532 632 761 787 1204 1358 1390 2824 2978 3036", "structure_Å": "C1 0.00 0.00 3.31; H2 0.03 0.72 2.47; H3 0.28 0.54 4.23; H4 0.71 -0.82 3.11; Si5 -1.76 -0.72 3.54; Cl6 -1.99 -2.64 2.74; Cl7 -2.24 -0.89 5.53; Cl8 -3.26 0.47 2.69; Mo(s) -1.99 -2.42 0.07; Mo(s) -2.89 0.18 0.05"}}, "notes": ["SiCl3CH3* is taken as it lands from the gas, with no full bond from its Si to the slab. A form with one may be much lower, and may be the one in which it lands on another face.", "Past the top further bonds part, to give CH3* + SiCl* + 2 Cl*, so the path doesn't end at the equation's products, and any backward rate follows only from detailed balance.", "In RPBE the reactant lies above the free molecule at this structure, so that method's rates here mean little."], "run_times": ["a search for a fragment's poses with the learned potential PET-MAD (72 atoms): 359 s on 16 vCPUs (AMD EPYC).", "a search for a step's saddles with the learned potential PET-MAD (72 atoms): 1,961 s on 16 vCPUs (AMD EPYC).", "rev-vdW-DF2 search for a saddle and its ends in our DFT code, with the learned potential PET-MAD choosing the steps (72 atoms): 3,579 s on 16 vCPUs (Intel Xeon).", "rev-vdW-DF2 relaxation of a slab in our DFT code (64 atoms): 29 s on 16 vCPUs (AMD EPYC).", "rev-vdW-DF2 single point on a slab in our DFT code, with a search for lower electronic states, 3 runs (64 to 72 atoms): 20 to 635 s each on 16 vCPUs (AMD EPYC, Intel Xeon).", "r²SCAN+rVV10 single point on a slab in our DFT code, with a search for lower electronic states, 2 runs (64 to 72 atoms): 166 to 227 s each on 16 vCPUs (AMD EPYC).", "optB88-vdW single point on a slab in our DFT code, with a search for lower electronic states, 2 runs (64 to 72 atoms): 41 to 84 s each on 16 vCPUs (AMD EPYC).", "RPBE single point on a slab in our DFT code, with a search for lower electronic states, 2 runs (64 to 72 atoms): 45 to 70 s each on 16 vCPUs (AMD EPYC, Intel Xeon).", "searches for saddles and their ends with a learned potential, and not DFT (72 atoms): 19 s on one shared H100.", "rev-vdW-DF2 force constants of an adsorbate by finite differences in our DFT code, 2 runs (72 atoms): 347 to 789 s each on 16 vCPUs (AMD EPYC, Intel Xeon)."]}